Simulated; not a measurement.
{"formula": "LaNbO3(TeO3)", "space_group": "P-1", "property": "orbital make-up of the electronic states", "method": {"name": "r²SCAN, with Löwdin's projections of the states", "program": "our DFT code", "known_error": "In our tests on 61 crystals, our DFT code and VASP agreed within 0.05 eV on a centre and 1 point on a share nine times in ten, but another choice of orbitals often changes a share by 10 to 60% of itself, and typically moves a centre by 0.1 eV, or by 0.3 for an early metal's d and 0.7 for a metal's p."}, "notes": ["Our DFT code projects the states on free atoms' orbitals, made orthogonal by Löwdin's method, and our own script averages over energy, so counts and shares are approximate.", "A shell's centre is the mean energy of the middle 80% of its filled states, over all its element's atoms, and its marks are the means around their 10% and 90% points. Its count includes its share of the bonds, so a formally empty shell has one too.", "What a shell has below the lowest energy that is counted, as in the 2s bands of N, O and F, is left out, so its count can be short.", "Energies are from the valence-band top, and states are counted down to −12 eV, or −17 for Te 5s. A shell may have gaps between its marks, so its centre is a mean and needn't be a level. Weight in a distant band can pull a mark far out, and the centre too.", "The shares of the highest filled and the lowest empty state are means over any states that are degenerate with them. Those within 0.3 eV can differ, since a flatter band nearby can outweigh that state.", "The rest of the states lies in shells that aren't named, such as most elements' outer s, or in no orbital, as between the atoms. Most metals' empty p shells aren't projected on, so their neighbours' counts and shares take in part of that weight.", "The d shell of La is wide enough to take in part of the neighbours' states, so its weight in the filled states can be too high.", "The f shell of La is empty in the free atom, so its count is mixed in from other states, and its weight in the filled states depends much on the projection.", "r²SCAN puts the empty f levels of La too low, so their share of the lowest empty states can be too high.", "These states are calculated without spin–orbit coupling, which would split Te 5p.", "The remaining notes are on the crystal's structure and ground state.", "In a wide-gap oxide of Ti, V, Nb, Ta, Mo or W, the gap in r²SCAN is typically 0 to 15% below the measured edge of absorption, by our tests."], "structure": {"cell": {"a": 6.81, "b": 7.438, "c": 10.794, "alpha": 79.72, "beta": 76.99, "gamma": 89.75}, "sites": [["La", "2i", 0.1713, 0.2158, 0.1546], ["La", "2i", 0.2608, 0.3601, 0.495], ["Nb", "2i", 0.315, 0.0445, 0.8027], ["Nb", "2i", 0.3261, 0.5402, 0.8003], ["Te", "2i", 0.1696, 0.7012, 0.2003], ["Te", "2i", 0.236, 0.87, 0.4977], ["O", "2i", 0.0004, 0.101, 0.7874], ["O", "2i", 0.0072, 0.4804, 0.8195], ["O", "2i", 0.0319, 0.1787, 0.4043], ["O", "2i", 0.1058, 0.6269, 0.3837], ["O", "2i", 0.2131, 0.7848, 0.8179], ["O", "2i", 0.2493, 0.0663, 0.969], ["O", "2i", 0.3177, 0.4459, 0.9643], ["O", "2i", 0.3185, 0.0419, 0.5895], ["O", "2i", 0.3486, 0.6509, 0.5731], ["O", "2i", 0.3564, 0.3149, 0.7193], ["O", "2i", 0.3956, 0.3897, 0.2583], ["O", "2i", 0.4156, 1.0019, 0.2193]], "relaxed_in": "r²SCAN", "starting_structure": "a measured one from the Crystallography Open Database"}, "values": {"filled_shells": {"La 5d": {"electrons_per_atom": 1.1, "centre_eV": -3.0, "lower_mark_eV": -5.2, "upper_mark_eV": -1.3}, "La 4f": {"electrons_per_atom": 0.2, "centre_eV": -2.05, "lower_mark_eV": -4.2, "upper_mark_eV": -0.7}, "Nb 4d": {"electrons_per_atom": 2.6, "centre_eV": -3.31, "lower_mark_eV": -4.8, "upper_mark_eV": -1.8}, "Te 5s": {"electrons_per_atom": 1.4, "centre_eV": -7.94, "lower_mark_eV": -9.9, "upper_mark_eV": -0.6}, "Te 5p": {"electrons_per_atom": 1.9, "centre_eV": -4.27, "lower_mark_eV": -5.5, "upper_mark_eV": -1.2}, "O 2p": {"electrons_per_atom": 4.9, "centre_eV": -2.34, "lower_mark_eV": -4.8, "upper_mark_eV": -0.7}}, "shares_within_0.3_eV_of_the_valence_band_top_percent": {"O 2p": 77, "Te 5s": 10, "Te 5p": 7, "La 5d": 1, "Nb 4d": 1, "La 4f": 1, "the rest": 3}, "shares_within_0.3_eV_of_the_conduction_band_bottom_percent": {"Nb 4d": 50, "Te 5p": 18, "O 2p": 16, "La 5d": 5, "La 4f": 4, "the rest": 7}, "shares_of_the_highest_filled_state_percent": {"O 2p": 81, "Te 5s": 10, "Te 5p": 5, "La 4f": 1, "the rest": 2}, "shares_of_the_lowest_empty_state_percent": {"Nb 4d": 43, "Te 5p": 24, "O 2p": 14, "La 5d": 7, "La 4f": 4, "the rest": 8}}, "ground_state": {"method": "r²SCAN", "program": "our DFT code", "energy_above_hull_meV_per_atom": 0, "magnetic_order": "none"}, "run_times": {"this_property": ["Our DFT code, r²SCAN single point with density of states (36 atoms, 48 k-points, 432-point k-mesh for the density of states): 5.0 min on 16 vCPUs (AMD EPYC)."]}}